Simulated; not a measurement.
{"formula": "LiBiGe2O6", "space_group": "C2/c", "property": "Bader charges", "method": {"name": "r²SCAN, with Bader's analysis of the density", "program": "our DFT code", "known_error": "In our tests on over 100 crystals, our DFT code's and VASP's mean charges of an element differed by 0.01 e in the median, and by about 0.3 e at most, in perchlorates, where our DFT code's match a calculation with all the electrons."}, "notes": ["A Bader charge is not an oxidation state: in a salt it's usually smaller, and in an alloy it also counts how the atoms share the space.", "Our own script averages the atoms' charges, and gives any maximum of the density on a bond between two like atoms of a non-metal or metalloid to those atoms.", "The values leave out spin–orbit coupling.", "The remaining notes are on the crystal's structure and ground state.", "With spin–orbit coupling a gap in r²SCAN is usually too narrow, so it needn't be nearer the real one than the gap without."], "values": {"mean_charges_e": {"Li": 0.91, "Bi": 2.02, "Ge": 2.5, "O": -1.32}, "mean_basin_volumes_Å3": {"Li": 3.4, "Bi": 18.1, "Ge": 8.0, "O": 16.6}}, "structure": {"cell": {"a": 10.331, "b": 9.929, "c": 5.688, "beta": 109.84}, "sites": [["Li", "4e", 0, 0.23, 0.25], ["Bi", "4e", 0, 0.8786, 0.25], ["Ge", "8f", 0.1929, 0.4173, 0.7109], ["O", "8f", 0.1115, 0.2666, 0.5957], ["O", "8f", 0.1271, 0.0928, 0.1771], ["O", "8f", 0.1418, 0.4611, 0.9694]], "relaxed_in": "r²SCAN", "starting_structure": "a calculated one from the Alexandria database"}, "ground_state": {"method": "r²SCAN", "program": "our DFT code", "energy_above_hull_meV_per_atom": 63, "magnetic_order": "none"}, "notes_on_the_results": {"notes": ["The remaining notes are on the crystal's structure and ground state.", "Without spin–orbit coupling, a wide gap in r²SCAN of an oxide of Bi is typically within about 10% of the measured edge of absorption."]}, "run_times": {"this_property": ["Our DFT code, r²SCAN single point with Bader charges (20 atoms, 144 k-points): 15 s on 16 vCPUs (Intel Xeon)."]}}